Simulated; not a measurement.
{"formula": "Zr2PdCu2", "space_group": "P4/mbm", "property": "Bader charges", "method": {"name": "r²SCAN, with Bader's analysis of the density", "program": "our DFT code", "known_error": "In our tests on over 100 crystals, our DFT code's and VASP's mean charges of an element differed by 0.01 e in the median, and by about 0.3 e at most, in perchlorates, where our DFT code's match a calculation with all the electrons."}, "notes": ["A Bader charge is not an oxidation state: in a salt it's usually smaller, and in an alloy it also counts how the atoms share the space.", "Our own script averages the atoms' charges, and gives any maximum of the density on a bond between two like atoms of a non-metal or metalloid to those atoms.", "Electrons between the atoms, as in an electride, count as an atom's unless the density has a maximum there."], "values": {"mean_charges_e": {"Zr": 1.61, "Pd": -1.08, "Cu": -1.07}, "mean_basin_volumes_Å3": {"Zr": 14.2, "Pd": 22.2, "Cu": 16.5}}, "structure": {"cell": {"a": 6.912, "c": 3.497}, "sites": [["Zr", "4g", 0.1749, 0.6749, 0], ["Pd", "2b", 0, 0, 0.5], ["Cu", "4h", 0.3756, 0.8756, 0.5]], "relaxed_in": "r²SCAN", "starting_structure": "a calculated one from the Alexandria database"}, "ground_state": {"method": "r²SCAN", "program": "our DFT code", "energy_above_hull_meV_per_atom": 64, "magnetic_order": "none"}, "run_times": {"this_property": ["Our DFT code, r²SCAN single point with Bader charges (10 atoms, 504 k-points): 47 s on 4 vCPUs (Intel Xeon)."]}}